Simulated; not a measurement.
{"formula": "Er5Mo2O12", "space_group": "C2", "property": "electric field gradients and quadrupole couplings", "method": {"name": "r²SCAN+U (U = 2.7 eV on Mo)", "program": "our DFT code", "known_error": "In our tests on 74 crystals, none a known magnet or with a U, 83 quadrupole couplings lay typically 10% from the measured ones, but small ones can be far off, and in four salts with nearly degenerate d orbitals Fe's Mössbauer splittings were mostly 1.6 to 3 times too large."}, "notes": ["The gradients are for atoms at rest. Vzz is the tensor's principal value of largest size. A coupling is the size of eQVzz/h, for the isotope's tabulated quadrupole moment Q (Stone, IAEA, INDC(NDS)-0833, 2021). A site's number counts its element's sites in the structure's order.", "The gradients are those of the magnetic state, whose order, uneven filling of the orbitals or slight distortion can give a site a gradient or an asymmetry that the structure's symmetry forbids. Where it makes a site's atoms differ, the largest is given. An NQR line leaves out the hyperfine field of that order, which would split it.", "Any hyperfine field from the 4f moments of Er is left out.", "The remaining notes are on the crystal's structure and ground state.", "Er is calculated as trivalent, with its 4f electrons held in the core, so their moment and levels are left out. Its PAW file is pslibrary's, regenerated with an added f projector that was set by agreement with VASP.", "The gap in r²SCAN+U may be too narrow, but a U on Mo or W can also open a gap in a crystal that is really a metal.", "r²SCAN+U can choose the wrong magnetic order, or give one to a crystal that really has none.", "A U can give moments to a compound with one d electron that really has none, as it does the metal SrVO₃, and VO₂, whose ions really pair.", "With a U, an order of the d orbitals can distort a crystal far more than it really does."], "caution": "Some of these results are doubtful; see the notes after them.", "values": {"sites": {"Er1": {"Vzz_1e21_V_per_m2": null}, "Er2": {"Vzz_1e21_V_per_m2": null}, "Er3": {"Vzz_1e21_V_per_m2": null}, "Mo1": {"Vzz_1e21_V_per_m2": -1.69, "asymmetry": 0.81, "isotope": "95Mo", "quadrupole_coupling_size_MHz": 0.901, "highest_NQR_line_MHz": 0.246}, "Mo2": {"Vzz_1e21_V_per_m2": 13.7, "asymmetry": 0.5, "isotope": "95Mo", "quadrupole_coupling_size_MHz": 7.28, "highest_NQR_line_MHz": 2.09}, "O1": {"Vzz_1e21_V_per_m2": 2.76, "asymmetry": 0.66, "Vzz_axis": "at 47° to its shortest bond (to Mo)", "isotope": "17O", "quadrupole_coupling_size_MHz": 1.71, "highest_NQR_line_MHz": 0.479}, "O2": {"Vzz_1e21_V_per_m2": 3.62, "asymmetry": 0.72, "Vzz_axis": "at 39° to its shortest bond (to Mo)", "isotope": "17O", "quadrupole_coupling_size_MHz": 2.24, "highest_NQR_line_MHz": 0.621}, "O3": {"Vzz_1e21_V_per_m2": -1.15, "asymmetry": 0.33, "Vzz_axis": "at 24° to its shortest bond (to Er)", "isotope": "17O", "quadrupole_coupling_size_MHz": 0.712, "highest_NQR_line_MHz": 0.209}, "O4": {"Vzz_1e21_V_per_m2": -1.1, "asymmetry": 0.32, "Vzz_axis": "at 22° to its shortest bond (to Er)", "isotope": "17O", "quadrupole_coupling_size_MHz": 0.683, "highest_NQR_line_MHz": 0.201}, "O5": {"Vzz_1e21_V_per_m2": -2.62, "asymmetry": 0.27, "Vzz_axis": "at 49° to its shortest bond (to Mo)", "isotope": "17O", "quadrupole_coupling_size_MHz": 1.62, "highest_NQR_line_MHz": 0.48}, "O6": {"Vzz_1e21_V_per_m2": -3.53, "asymmetry": 0.39, "Vzz_axis": "at 89° to its shortest bond (to Mo)", "isotope": "17O", "quadrupole_coupling_size_MHz": 2.19, "highest_NQR_line_MHz": 0.637}}}, "structure": {"cell": {"a": 12.12, "b": 5.702, "c": 7.407, "beta": 107.99}, "sites": [["Er", "2a", 0, 0, 0], ["Er", "4c", 0.1862, 0.4955, 0.3214], ["Er", "4c", 0.1958, 0.4996, 0.8615], ["Mo", "2b", 0, 0.2054, 0.5], ["Mo", "2b", 0, 0.7613, 0.5], ["O", "4c", 0.0003, 0.4869, 0.6861], ["O", "4c", 0.0014, 0.9852, 0.2955], ["O", "4c", 0.1531, 0.2496, 0.0718], ["O", "4c", 0.1559, 0.7452, 0.0761], ["O", "4c", 0.1607, 0.2504, 0.5838], ["O", "4c", 0.1701, 0.7328, 0.5855]], "relaxed_in": "r²SCAN+U (U = 2.7 eV on Mo)", "starting_structure": "a calculated one from the Materials Project"}, "ground_state": {"method": "r²SCAN+U", "program": "our DFT code", "energy_above_hull_meV_per_atom": 0, "magnetic_order_without_4f_moments": "antiferromagnetic"}, "notes_on_the_results": {"notes": ["In 10²¹ V/m², Vzz comes out as +18.0 (asymmetry 0.12) at Er1, −7.41 (asymmetry 0.74) at Er2 and −7.57 (asymmetry 0.81) at Er3. That isn't given as a value, since the 4f electrons are frozen as a round shell, which leaves out their own gradient.", "By Löwdin's projections, O1's p orbital along the axis of Vzz holds 1.63 electrons, and the two across it 1.68 each on average; O2's p orbital along the axis of Vzz holds 1.58 electrons, and the two across it 1.67 each on average; O6's p orbital along the axis of Vzz holds 1.72 electrons, and the two across it 1.63 each on average. These counts move charge from anions to cations, so they compare only between sites with like neighbours, and to about 0.03 electron. In our tests an imbalance of under 0.2 electron followed the gradient poorly.", "Where the asymmetry is near 1, Vzz's sign and axis say little.", "The remaining notes are on the crystal's structure and ground state.", "The crystal's relaxation began in space group C2/m with 19 atoms in the primitive cell, and didn't keep that symmetry.", "The electrons with a U may settle in several states, and this is the lowest that a search found in this cell."]}, "run_times": {"this_property": ["Our DFT code, r²SCAN+U single point with electric field gradients (38 atoms, 200 k-points, spin-polarised): 20 min on 16 vCPUs (AMD EPYC).", "Our DFT code, r²SCAN+U single point (38 atoms, 200 k-points, spin-polarised): 13 min on 16 vCPUs (AMD EPYC).", "Together these used 8.8 vCPU-hours."]}}